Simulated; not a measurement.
{"material": "amorphous Ga₀.₈Al₀.₂O₁.₅ on 4H-SiC", "family": "amorphous insulators on GaN and silicon carbide", "design": {"channel": "4H-SiC", "host": "Ga", "guest": "Al", "share": 0.2, "nitrogen": 0}, "what": "one periodic stack of amorphous Ga₀.₈Al₀.₂O₁.₅ and 4H-SiC(0001), with two interfaces", "formula": "Al9Ga37C120H24O81Si120", "method": "Quenched from the melt with the learned potential PET-MAD, and partly relaxed in r²SCAN with the channel's inner planes held. The barriers use this stack's line-up, HSE06 edges for the channel, and dielectric-dependent PBE0 edges for the vibrating glass. The channel is two mirrored halves, whose backs are capped with hydrogen and face each other across a gap.", "check_against_measurements": {"summary": "Barriers for holes were compared with 18 photoemission values from three groups, mostly of simple oxides on GaN. A change of insulator within one group's values was 0.63 eV off, against 1.03 eV for predicting no change, but among the metal oxides alone it was hardly better than predicting no change. Barriers for electrons failed the same check (1.6 eV off, no better than no change), and oxynitrides, the interface's own dipole and the other properties are unchecked.", "properties": {"barrier for holes": {"bar": "missed, with an error in a change of 0.63 eV, where 0.5 was allowed and predicting no change gives 1.03", "least_change_taken_as_resolved": "0.65 eV"}}, "failed": {"barrier for electrons": "an error in a change of 1.63 eV, against a bar of 0.50 and 1.60 for predicting no change"}}, "known_limit": "Against 12 measured cases on GaN and SiC, ten of this method's conduction edges were within about 0.8 eV, as often high as low. MgO's was about 3 eV too low, and that of an oxide of Al and Ti 1.5 eV too high. So a change in the barrier for electrons between insulators was no better than predicting none.", "caveats": ["By our own rule, a cell is partly crystallised if its cations' strongest Bragg peak is over half a perfect crystal's. Glassy ones have 0.15 to 0.4 of it, and some lie between.", "The hybrid's gaps of these glasses can miss those of real films by about 2 eV either way. Silica's is 9.9 eV against a measured 8.9 (Afanas'ev and Stesmans, 2000), and MgO's barriers on GaN are 2.3 eV for holes and 0.1 for electrons, against a measured 1.2 and 2.8 (Supardan and colleagues, 2019)."], "quench_ps": 14.1, "partly_crystallised": false, "strongest_bragg_peak_of_the_cations": 0.253, "barriers_ev": {"electrons": -0.722, "holes": 2.596}, "r2scan_gap_at_one_k_point_ev": 2.032, "largest_force_left_ev_angstrom": 0.061, "structure_from_learned_potential": {"lattice_angstrom": [[9.228, 5.328, 0.0], [-9.228, 5.328, 0.0], [0.0, 0.0, 45.195]], "sites_fractional": [["Si", 0.996, 0.5012, 0.6077], ["Si", 0.1685, 0.8359, 0.6058], ["Si", 0.9964, 0.9989, 0.6076], ["Si", 0.1671, 0.3325, 0.607], ["Si", 0.3327, 0.6662, 0.6075], ["Si", 0.3331, 0.1674, 0.6075], ["Si", 0.4961, 0.4971, 0.6067], ["Si", 0.663, 0.8327, 0.6058], ["Si", 0.5002, 0.001, 0.6061], ["Si", 0.6662, 0.3331, 0.6068], ["Si", 0.8331, 0.6692, 0.606], ["Si", 0.8316, 0.1642, 0.6057], ["C", 0.1648, 0.6651, 0.5932], ["C", 0.3349, 0.0028, 0.5927], ["C", 0.1649, 0.1646, 0.5933], ["C", 0.3313, 0.4988, 0.5925], ["C", 0.498, 0.8338, 0.5922], ["C", 0.4996, 0.3328, 0.5928], ["C", 0.6639, 0.6656, 0.593], ["C", 0.8313, 0.9983, 0.5921], ["C", 0.6671, 0.1673, 0.5921], ["C", 0.8314, 0.5006, 0.5926], ["C", 0.9999, 0.8354, 0.5923], ["C", 0.9993, 0.3343, 0.5939], ["Si", 0.1661, 0.6658, 0.5512], ["Si", 0.3337, 0.0008, 0.5508], ["Si", 0.1664, 0.166, 0.5512], ["Si", 0.3327, 0.4996, 0.551], ["Si", 0.4995, 0.8334, 0.5507], ["Si", 0.4999, 0.3332, 0.551], ["Si", 0.6659, 0.6663, 0.5509], ["Si", 0.833, 0.9995, 0.5506], ["Si", 0.6667, 0.1667, 0.5506], ["Si", 0.833, 0.5001, 0.5509], ["Si", 0.0, 0.8341, 0.5508], ["Si", 0.0002, 0.334, 0.5512], ["C", 0.1667, 0.5, 0.5368], ["C", 0.3333, 0.8333, 0.5368], ["C", 0.1667, 1.0, 0.5368], ["C", 0.3333, 0.3333, 0.5368], ["C", 0.5, 0.6667, 0.5368], ["C", 0.5, 0.1667, 0.5368], ["C", 0.6667, 0.5, 0.5368], ["C", 0.8333, 0.8333, 0.5368], ["C", 0.6667, 1.0, 0.5368], ["C", 0.8333, 0.3333, 0.5368], ["C", 0.0, 0.6667, 0.5368], ["C", 0.0, 0.1667, 0.5368], ["Si", 0.1667, 0.5, 0.4949], ["Si", 0.3333, 0.8333, 0.4949], ["Si", 0.1667, 1.0, 0.4949], ["Si", 0.3333, 0.3333, 0.4949], ["Si", 0.5, 0.6667, 0.4949], ["Si", 0.5, 0.1667, 0.4949], ["Si", 0.6667, 0.5, 0.4949], ["Si", 0.8333, 0.8333, 0.4949], ["Si", 0.6667, 1.0, 0.4949], ["Si", 0.8333, 0.3333, 0.4949], ["Si", 0.0, 0.6667, 0.4949], ["Si", 0.0, 0.1667, 0.4949], ["C", 0.1667, 0.6667, 0.481], ["C", 0.3333, 0.0, 0.481], ["C", 0.1667, 0.1667, 0.481], ["C", 0.3333, 0.5, 0.481], ["C", 0.5, 0.8333, 0.481], ["C", 0.5, 0.3333, 0.481], ["C", 0.6667, 0.6667, 0.481], ["C", 0.8333, 0.0, 0.481], ["C", 0.6667, 0.1667, 0.481], ["C", 0.8333, 0.5, 0.481], ["C", 0.0, 0.8333, 0.481], ["C", 0.0, 0.3333, 0.481], ["Si", 0.1667, 0.6667, 0.4392], ["Si", 0.3333, 0.0, 0.4392], ["Si", 0.1667, 0.1667, 0.4392], ["Si", 0.3333, 0.5, 0.4392], ["Si", 0.5, 0.8333, 0.4392], ["Si", 0.5, 0.3333, 0.4392], ["Si", 0.6667, 0.6667, 0.4392], ["Si", 0.8333, 0.0, 0.4392], ["Si", 0.6667, 0.1667, 0.4392], ["Si", 0.8333, 0.5, 0.4392], ["Si", 0.0, 0.8333, 0.4392], ["Si", 0.0, 0.3333, 0.4392], ["C", 1.0, 0.5, 0.4254], ["C", 0.1667, 0.8333, 0.4254], ["C", 0.0, 0.0, 0.4254], ["C", 0.1667, 0.3333, 0.4254], ["C", 0.3333, 0.6667, 0.4254], ["C", 0.3333, 0.1667, 0.4254], ["C", 0.5, 0.5, 0.4254], ["C", 0.6667, 0.8333, 0.4254], ["C", 0.5, 1.0, 0.4254], ["C", 0.6667, 0.3333, 0.4254], ["C", 0.8333, 0.6667, 0.4254], ["C", 0.8333, 0.1667, 0.4254], ["Si", 1.0, 0.5, 0.3835], ["Si", 0.1667, 0.8333, 0.3835], ["Si", 0.0, 0.0, 0.3835], ["Si", 0.1667, 0.3333, 0.3835], ["Si", 0.3333, 0.6667, 0.3835], ["Si", 0.3333, 0.1667, 0.3835], ["Si", 0.5, 0.5, 0.3835], ["Si", 0.6667, 0.8333, 0.3835], ["Si", 0.5, 1.0, 0.3835], ["Si", 0.6667, 0.3333, 0.3835], ["Si", 0.8333, 0.6667, 0.3835], ["Si", 0.8333, 0.1667, 0.3835], ["C", 0.1667, 0.6667, 0.3696], ["C", 0.3333, 0.0, 0.3696], ["C", 0.1667, 0.1667, 0.3696], ["C", 0.3333, 0.5, 0.3696], ["C", 0.5, 0.8333, 0.3696], ["C", 0.5, 0.3333, 0.3696], ["C", 0.6667, 0.6667, 0.3696], ["C", 0.8333, 0.0, 0.3696], ["C", 0.6667, 0.1667, 0.3696], ["C", 0.8333, 0.5, 0.3696], ["C", 0.0, 0.8333, 0.3696], ["C", 0.0, 0.3333, 0.3696], ["H", 0.1667, 0.6667, 0.3459], ["H", 0.3333, 0.0, 0.3459], ["H", 0.1667, 0.1667, 0.3459], ["H", 0.3333, 0.5, 0.3459], ["H", 0.5, 0.8333, 0.3459], ["H", 0.5, 0.3333, 0.3459], ["H", 0.6667, 0.6667, 0.3459], ["H", 0.8333, 0.0, 0.3459], ["H", 0.6667, 0.1667, 0.3459], ["H", 0.8333, 0.5, 0.3459], ["H", 0.0, 0.8333, 0.3459], ["H", 0.0, 0.3333, 0.3459], ["Si", 0.0013, 0.5016, 0.0007], ["Si", 0.1692, 0.8371, 0.0009], ["Si", 0.0011, 0.001, 0.0009], ["Si", 0.1716, 0.3349, 0.9983], ["Si", 0.3268, 0.6647, 0.997], ["Si", 0.3387, 0.1704, 0.9974], ["Si", 0.5014, 0.5032, 1.0], ["Si", 0.668, 0.8406, 0.9982], ["Si", 0.5029, 0.0055, 0.0011], ["Si", 0.6727, 0.3379, 0.002], ["Si", 0.8384, 0.6712, 0.0026], ["Si", 0.8376, 0.1698, 0.001], ["C", 0.1666, 0.6684, 0.0138], ["C", 0.3359, 0.0052, 0.0134], ["C", 0.1715, 0.1688, 0.0127], ["C", 0.3349, 0.5028, 0.0128], ["C", 0.4973, 0.8331, 0.0123], ["C", 0.5024, 0.3355, 0.0134], ["C", 0.6689, 0.6717, 0.013], ["C", 0.8349, 0.0025, 0.0141], ["C", 0.6711, 0.1706, 0.0149], ["C", 0.8369, 0.5036, 0.0155], ["C", 0.0029, 0.8363, 0.0151], ["C", 0.0052, 0.336, 0.0136], ["Si", 0.167, 0.6668, 0.0555], ["Si", 0.3337, 0.0015, 0.0554], ["Si", 0.1682, 0.1675, 0.0551], ["Si", 0.3334, 0.5007, 0.055], ["Si", 0.499, 0.8325, 0.0548], ["Si", 0.4997, 0.3331, 0.0555], ["Si", 0.6666, 0.6678, 0.0554], ["Si", 0.8333, 0.0003, 0.0557], ["Si", 0.6675, 0.1672, 0.0562], ["Si", 0.8341, 0.5006, 0.0566], ["Si", 0.0005, 0.8337, 0.0564], ["Si", 0.0014, 0.3337, 0.0555], ["C", 0.1667, 0.5, 0.0695], ["C", 0.3333, 0.8333, 0.0695], ["C", 0.1667, 1.0, 0.0695], ["C", 0.3333, 0.3333, 0.0695], ["C", 0.5, 0.6667, 0.0695], ["C", 0.5, 0.1667, 0.0695], ["C", 0.6667, 0.5, 0.0695], ["C", 0.8333, 0.8333, 0.0695], ["C", 0.6667, 1.0, 0.0695], ["C", 0.8333, 0.3333, 0.0695], ["C", 0.0, 0.6667, 0.0695], ["C", 0.0, 0.1667, 0.0695], ["Si", 0.1667, 0.5, 0.1114], ["Si", 0.3333, 0.8333, 0.1114], ["Si", 0.1667, 1.0, 0.1114], ["Si", 0.3333, 0.3333, 0.1114], ["Si", 0.5, 0.6667, 0.1114], ["Si", 0.5, 0.1667, 0.1114], ["Si", 0.6667, 0.5, 0.1114], ["Si", 0.8333, 0.8333, 0.1114], ["Si", 0.6667, 1.0, 0.1114], ["Si", 0.8333, 0.3333, 0.1114], ["Si", 0.0, 0.6667, 0.1114], ["Si", 0.0, 0.1667, 0.1114], ["C", 0.1667, 0.6667, 0.1254], ["C", 0.3333, 0.0, 0.1254], ["C", 0.1667, 0.1667, 0.1254], ["C", 0.3333, 0.5, 0.1254], ["C", 0.5, 0.8333, 0.1254], ["C", 0.5, 0.3333, 0.1254], ["C", 0.6667, 0.6667, 0.1254], ["C", 0.8333, 0.0, 0.1254], ["C", 0.6667, 0.1667, 0.1254], ["C", 0.8333, 0.5, 0.1254], ["C", 0.0, 0.8333, 0.1254], ["C", 0.0, 0.3333, 0.1254], ["Si", 0.1667, 0.6667, 0.1671], ["Si", 0.3333, 0.0, 0.1671], ["Si", 0.1667, 0.1667, 0.1671], ["Si", 0.3333, 0.5, 0.1671], ["Si", 0.5, 0.8333, 0.1671], ["Si", 0.5, 0.3333, 0.1671], ["Si", 0.6667, 0.6667, 0.1671], ["Si", 0.8333, 0.0, 0.1671], ["Si", 0.6667, 0.1667, 0.1671], ["Si", 0.8333, 0.5, 0.1671], ["Si", 0.0, 0.8333, 0.1671], ["Si", 0.0, 0.3333, 0.1671], ["C", 1.0, 0.5, 0.1809], ["C", 0.1667, 0.8333, 0.1809], ["C", 0.0, 0.0, 0.1809], ["C", 0.1667, 0.3333, 0.1809], ["C", 0.3333, 0.6667, 0.1809], ["C", 0.3333, 0.1667, 0.1809], ["C", 0.5, 0.5, 0.1809], ["C", 0.6667, 0.8333, 0.1809], ["C", 0.5, 1.0, 0.1809], ["C", 0.6667, 0.3333, 0.1809], ["C", 0.8333, 0.6667, 0.1809], ["C", 0.8333, 0.1667, 0.1809], ["Si", 1.0, 0.5, 0.2228], ["Si", 0.1667, 0.8333, 0.2228], ["Si", 0.0, 0.0, 0.2228], ["Si", 0.1667, 0.3333, 0.2228], ["Si", 0.3333, 0.6667, 0.2228], ["Si", 0.3333, 0.1667, 0.2228], ["Si", 0.5, 0.5, 0.2228], ["Si", 0.6667, 0.8333, 0.2228], ["Si", 0.5, 1.0, 0.2228], ["Si", 0.6667, 0.3333, 0.2228], ["Si", 0.8333, 0.6667, 0.2228], ["Si", 0.8333, 0.1667, 0.2228], ["C", 0.1667, 0.6667, 0.2368], ["C", 0.3333, 0.0, 0.2368], ["C", 0.1667, 0.1667, 0.2368], ["C", 0.3333, 0.5, 0.2368], ["C", 0.5, 0.8333, 0.2368], ["C", 0.5, 0.3333, 0.2368], ["C", 0.6667, 0.6667, 0.2368], ["C", 0.8333, 0.0, 0.2368], ["C", 0.6667, 0.1667, 0.2368], ["C", 0.8333, 0.5, 0.2368], ["C", 0.0, 0.8333, 0.2368], ["C", 0.0, 0.3333, 0.2368], ["H", 0.1667, 0.6667, 0.2605], ["H", 0.3333, 0.0, 0.2605], ["H", 0.1667, 0.1667, 0.2605], ["H", 0.3333, 0.5, 0.2605], ["H", 0.5, 0.8333, 0.2605], ["H", 0.5, 0.3333, 0.2605], ["H", 0.6667, 0.6667, 0.2605], ["H", 0.8333, 0.0, 0.2605], ["H", 0.6667, 0.1667, 0.2605], ["H", 0.8333, 0.5, 0.2605], ["H", 0.0, 0.8333, 0.2605], ["H", 0.0, 0.3333, 0.2605], ["Ga", 0.8378, 0.8265, 0.6691], ["O", 0.9506, 0.6819, 0.755], ["Ga", 0.9637, 0.3548, 0.8752], ["O", 0.2351, 0.9612, 0.798], ["Ga", 0.4829, 0.6537, 0.6657], ["O", 0.7987, 0.9982, 0.7994], ["O", 0.4616, 0.8973, 0.7879], ["O", 0.8015, 0.0235, 0.9117], ["O", 0.2722, 0.858, 0.8702], ["O", 0.6178, 0.4647, 0.8535], ["O", 0.6531, 0.742, 0.8824], ["O", 0.9773, 0.9994, 0.6442], ["Al", 0.7853, 0.8237, 0.7896], ["O", 0.9264, 0.8287, 0.9148], ["O", 0.9621, 0.1648, 0.7477], ["Ga", 0.7444, 0.9348, 0.8736], ["Ga", 0.6493, 0.9768, 0.7749], ["Al", 0.3128, 0.7467, 0.7699], ["O", 0.3603, 0.6695, 0.7403], ["Ga", 0.6606, 0.0034, 0.9395], ["O", 0.5111, 0.0124, 0.6425], ["O", 0.8597, 0.4927, 0.8078], ["O", 0.4332, 0.171, 0.8956], ["O", 0.966, 0.8706, 0.7961], ["O", 0.8037, 0.9726, 0.6896], ["Al", 0.3405, 0.0471, 0.865], ["O", 0.832, 0.1566, 0.6424], ["Ga", 0.5319, 0.3746, 0.888], ["O", 0.2775, 0.3365, 0.7493], ["O", 0.695, 0.3579, 0.9653], ["O", 0.2645, 0.8482, 0.7448], ["O", 0.6651, 0.0246, 0.736], ["Ga", 0.6724, 0.5089, 0.9497], ["Ga", 0.4383, 0.0649, 0.7955], ["O", 0.1693, 0.8421, 0.9651], ["O", 0.8052, 0.3342, 0.7488], ["Ga", 0.0853, 0.6975, 0.874], ["O", 0.1524, 0.0231, 0.7417], ["O", 0.8349, 0.1752, 0.9646], ["O", 0.9658, 0.7886, 0.6912], ["Ga", 0.3287, 0.041, 0.7308], ["O", 0.4807, 0.4907, 0.643], ["O", 0.0749, 0.6781, 0.9148], ["O", 0.3439, 0.1813, 0.6439], ["Ga", 0.7896, 0.5822, 0.8304], ["O", 0.125, 0.3293, 0.8707], ["O", 0.9433, 0.2926, 0.692], ["Ga", 0.4474, 0.3393, 0.7627], ["O", 0.9875, 0.3951, 0.9152], ["O", 0.3762, 0.3939, 0.9024], ["O", 0.5513, 0.5003, 0.7385], ["Ga", 0.7851, 0.6919, 0.8899], ["O", 0.1795, 0.3326, 0.962], ["Al", 0.6435, 0.115, 0.8405], ["O", 0.6959, 0.5073, 0.9101], ["O", 0.8424, 0.6649, 0.9653], ["Ga", 0.4921, 0.1597, 0.6691], ["O", 0.3445, 0.6682, 0.6429], ["Ga", 0.8222, 0.3507, 0.6704], ["Ga", 0.9748, 0.1752, 0.7892], ["Ga", 0.2704, 0.2718, 0.9361], ["O", 0.9133, 0.6917, 0.8611], ["O", 0.6926, 0.668, 0.8129], ["O", 0.9771, 0.5062, 0.6445], ["O", 0.388, 0.5451, 0.8448], ["Ga", 0.9574, 0.6435, 0.7174], ["O", 0.509, 0.4981, 0.9636], ["Ga", 0.3779, 0.5142, 0.7296], ["O", 0.4839, 0.9315, 0.9161], ["O", 0.5842, 0.9402, 0.8582], ["O", 0.6667, 0.3248, 0.6431], ["O", 0.3583, 0.4909, 0.6899], ["Ga", 0.5062, 0.5073, 0.8248], ["O", 0.6661, 0.1686, 0.6868], ["Ga", 0.1547, 0.5709, 0.9327], ["Ga", 0.6269, 0.4914, 0.701], ["Ga", 0.0881, 0.1419, 0.8726], ["O", 0.3538, 0.1801, 0.9594], ["O", 0.5045, 0.8223, 0.6917], ["O", 0.7933, 0.2394, 0.8589], ["Ga", 0.0005, 0.1785, 0.6674], ["O", 0.9196, 0.0081, 0.8566], ["O", 0.1689, 0.3183, 0.6434], ["Al", 0.3255, 0.3253, 0.6685], ["O", 0.8018, 0.4889, 0.6966], ["Al", 0.8015, 0.33, 0.7861], ["O", 0.4537, 0.1668, 0.7591], ["O", 0.6579, 0.8317, 0.6426], ["Al", 0.0423, 0.5146, 0.8138], ["O", 0.3669, 0.9962, 0.695], ["O", 0.6564, 0.6815, 0.6908], ["O", 0.1314, 0.1912, 0.8064], ["Ga", 0.3179, 0.7952, 0.7047], ["O", 0.1739, 0.84, 0.6413], ["O", 0.6871, 0.2011, 0.9228], ["Ga", 0.4896, 0.1073, 0.93], ["O", 0.6624, 0.1579, 0.8002], ["O", 0.1558, 0.1962, 0.6911], ["Al", 0.8435, 0.3242, 0.9431], ["Ga", 0.6641, 0.8543, 0.719], ["O", 0.9618, 0.3339, 0.8004], ["O", 0.8451, 0.6836, 0.6421], ["Ga", 0.8222, 0.2069, 0.725], ["Ga", 0.0926, 0.8562, 0.767], ["O", 0.4821, 0.3623, 0.8013], ["Ga", 0.4191, 0.8161, 0.8837], ["O", 0.4727, 0.3097, 0.6899], ["O", 0.001, 0.9853, 0.9654], ["O", 0.5172, 0.0277, 0.9655], ["Ga", 0.0149, 0.77, 0.9415], ["O", 0.1822, 0.6443, 0.7947], ["O", 0.6752, 0.8627, 0.9625], ["O", 0.1238, 0.6651, 0.696], ["O", 0.1191, 0.1313, 0.913], ["O", 0.2942, 0.6224, 0.8967], ["Ga", 0.124, 0.1754, 0.7309], ["Ga", 0.1195, 0.0247, 0.8162], ["Ga", 0.9401, 0.0004, 0.9295], ["O", 0.298, 0.6466, 0.9614], ["O", 0.0543, 0.534, 0.8534], ["O", 0.4719, 0.1058, 0.8375], ["O", 0.9874, 0.4893, 0.9642], ["Ga", 0.0294, 0.6997, 0.6623], ["Al", 0.3025, 0.4797, 0.8778], ["O", 0.6797, 0.8075, 0.7581], ["Ga", 0.6569, 0.0022, 0.6666], ["O", 0.1973, 0.0708, 0.8546]]}, "structure_after_r2scan": {"lattice_angstrom": [[9.228, 5.328, 0.0], [-9.228, 5.328, 0.0], [0.0, 0.0, 45.195]], "sites_fractional": [["Si", 0.9948, 0.499, 0.6072], ["Si", 0.1672, 0.834, 0.6059], ["Si", 0.9952, 0.9974, 0.6073], ["Si", 0.1665, 0.331, 0.6068], ["Si", 0.3315, 0.6645, 0.6073], ["Si", 0.3322, 0.166, 0.6071], ["Si", 0.4951, 0.4958, 0.6066], ["Si", 0.662, 0.8311, 0.6055], ["Si", 0.4993, 0.9992, 0.6059], ["Si", 0.6652, 0.3312, 0.6065], ["Si", 0.8315, 0.6674, 0.6055], ["Si", 0.8308, 0.1629, 0.6054], ["C", 0.164, 0.6638, 0.5932], ["C", 0.3337, 0.0009, 0.5928], ["C", 0.164, 0.1634, 0.5932], ["C", 0.3305, 0.4977, 0.5925], ["C", 0.497, 0.8321, 0.5923], ["C", 0.4989, 0.3318, 0.5928], ["C", 0.6627, 0.6643, 0.5929], ["C", 0.8303, 0.997, 0.5921], ["C", 0.6662, 0.1658, 0.5921], ["C", 0.8303, 0.4992, 0.5926], ["C", 0.999, 0.834, 0.5923], ["C", 0.9988, 0.3328, 0.5939], ["Si", 0.166, 0.6656, 0.5511], ["Si", 0.3335, 0.0004, 0.5508], ["Si", 0.1662, 0.1656, 0.5511], ["Si", 0.3325, 0.4994, 0.5509], ["Si", 0.4994, 0.8331, 0.5507], ["Si", 0.4999, 0.3331, 0.5509], ["Si", 0.6657, 0.666, 0.5508], ["Si", 0.8327, 0.9992, 0.5505], ["Si", 0.6665, 0.1664, 0.5505], ["Si", 0.8327, 0.4998, 0.5508], ["Si", 1.0, 0.834, 0.5507], ["Si", 0.0002, 0.3337, 0.5511], ["C", 0.1667, 0.5, 0.5368], ["C", 0.3333, 0.8333, 0.5368], ["C", 0.1667, 1.0, 0.5368], ["C", 0.3333, 0.3333, 0.5368], ["C", 0.5, 0.6667, 0.5368], ["C", 0.5, 0.1667, 0.5368], ["C", 0.6667, 0.5, 0.5368], ["C", 0.8333, 0.8333, 0.5368], ["C", 0.6667, 1.0, 0.5368], ["C", 0.8333, 0.3333, 0.5368], ["C", 0.0, 0.6667, 0.5368], ["C", 0.0, 0.1667, 0.5368], ["Si", 0.1667, 0.5, 0.4949], ["Si", 0.3333, 0.8333, 0.4949], ["Si", 0.1667, 1.0, 0.4949], ["Si", 0.3333, 0.3333, 0.4949], ["Si", 0.5, 0.6667, 0.4949], ["Si", 0.5, 0.1667, 0.4949], ["Si", 0.6667, 0.5, 0.4949], ["Si", 0.8333, 0.8333, 0.4949], ["Si", 0.6667, 1.0, 0.4949], ["Si", 0.8333, 0.3333, 0.4949], ["Si", 0.0, 0.6667, 0.4949], ["Si", 0.0, 0.1667, 0.4949], ["C", 0.1667, 0.6667, 0.481], ["C", 0.3333, 0.0, 0.481], ["C", 0.1667, 0.1667, 0.481], ["C", 0.3333, 0.5, 0.481], ["C", 0.5, 0.8333, 0.481], ["C", 0.5, 0.3333, 0.481], ["C", 0.6667, 0.6667, 0.481], ["C", 0.8333, 0.0, 0.481], ["C", 0.6667, 0.1667, 0.481], ["C", 0.8333, 0.5, 0.481], ["C", 0.0, 0.8333, 0.481], ["C", 0.0, 0.3333, 0.481], ["Si", 0.1667, 0.6667, 0.4392], ["Si", 0.3333, 0.0, 0.4392], ["Si", 0.1667, 0.1667, 0.4392], ["Si", 0.3333, 0.5, 0.4392], ["Si", 0.5, 0.8333, 0.4392], ["Si", 0.5, 0.3333, 0.4392], ["Si", 0.6667, 0.6667, 0.4392], ["Si", 0.8333, 0.0, 0.4392], ["Si", 0.6667, 0.1667, 0.4392], ["Si", 0.8333, 0.5, 0.4392], ["Si", 0.0, 0.8333, 0.4392], ["Si", 0.0, 0.3333, 0.4392], ["C", 1.0, 0.5, 0.4254], ["C", 0.1667, 0.8333, 0.4254], ["C", 0.0, 0.0, 0.4254], ["C", 0.1667, 0.3333, 0.4254], ["C", 0.3333, 0.6667, 0.4254], ["C", 0.3333, 0.1667, 0.4254], ["C", 0.5, 0.5, 0.4254], ["C", 0.6667, 0.8333, 0.4254], ["C", 0.5, 1.0, 0.4254], ["C", 0.6667, 0.3333, 0.4254], ["C", 0.8333, 0.6667, 0.4254], ["C", 0.8333, 0.1667, 0.4254], ["Si", 1.0, 0.5, 0.3835], ["Si", 0.1667, 0.8333, 0.3835], ["Si", 0.0, 0.0, 0.3835], ["Si", 0.1667, 0.3333, 0.3835], ["Si", 0.3333, 0.6667, 0.3835], ["Si", 0.3333, 0.1667, 0.3835], ["Si", 0.5, 0.5, 0.3835], ["Si", 0.6667, 0.8333, 0.3835], ["Si", 0.5, 1.0, 0.3835], ["Si", 0.6667, 0.3333, 0.3835], ["Si", 0.8333, 0.6667, 0.3835], ["Si", 0.8333, 0.1667, 0.3835], ["C", 0.1667, 0.6667, 0.3696], ["C", 0.3333, 0.0, 0.3696], ["C", 0.1667, 0.1667, 0.3696], ["C", 0.3333, 0.5, 0.3696], ["C", 0.5, 0.8333, 0.3696], ["C", 0.5, 0.3333, 0.3696], ["C", 0.6667, 0.6667, 0.3696], ["C", 0.8333, 0.0, 0.3696], ["C", 0.6667, 0.1667, 0.3696], ["C", 0.8333, 0.5, 0.3696], ["C", 0.0, 0.8333, 0.3696], ["C", 0.0, 0.3333, 0.3696], ["H", 0.1667, 0.6667, 0.3459], ["H", 0.3333, 0.0, 0.3459], ["H", 0.1667, 0.1667, 0.3459], ["H", 0.3333, 0.5, 0.3459], ["H", 0.5, 0.8333, 0.3459], ["H", 0.5, 0.3333, 0.3459], ["H", 0.6667, 0.6667, 0.3459], ["H", 0.8333, 0.0, 0.3459], ["H", 0.6667, 0.1667, 0.3459], ["H", 0.8333, 0.5, 0.3459], ["H", 0.0, 0.8333, 0.3459], ["H", 0.0, 0.3333, 0.3459], ["Si", 0.9999, 0.4993, 0.0007], ["Si", 0.1685, 0.8354, 0.0006], ["Si", 0.9999, 0.999, 0.0008], ["Si", 0.1703, 0.333, 0.9981], ["Si", 0.3261, 0.6629, 0.997], ["Si", 0.3375, 0.1682, 0.9976], ["Si", 0.5005, 0.5014, 0.9999], ["Si", 0.667, 0.8382, 0.9983], ["Si", 0.5016, 0.003, 0.0009], ["Si", 0.6713, 0.3351, 0.002], ["Si", 0.8373, 0.6691, 0.0025], ["Si", 0.8362, 0.1673, 0.001], ["C", 0.1656, 0.6668, 0.0136], ["C", 0.3351, 0.0031, 0.0133], ["C", 0.1701, 0.1671, 0.0125], ["C", 0.3341, 0.501, 0.0126], ["C", 0.4966, 0.8314, 0.0123], ["C", 0.5016, 0.3337, 0.0133], ["C", 0.6681, 0.6699, 0.013], ["C", 0.8341, 0.0007, 0.0141], ["C", 0.6696, 0.1682, 0.0148], ["C", 0.8357, 0.5015, 0.0153], ["C", 0.0021, 0.8345, 0.0149], ["C", 0.0042, 0.3341, 0.0135], ["Si", 0.1666, 0.6665, 0.0554], ["Si", 0.3335, 0.001, 0.0555], ["Si", 0.1679, 0.1671, 0.055], ["Si", 0.3333, 0.5003, 0.0549], ["Si", 0.4988, 0.8321, 0.0548], ["Si", 0.4996, 0.3327, 0.0555], ["Si", 0.6666, 0.6676, 0.0554], ["Si", 0.8332, 1.0, 0.0557], ["Si", 0.6672, 0.1669, 0.0562], ["Si", 0.8341, 0.5003, 0.0565], ["Si", 0.0003, 0.8333, 0.0562], ["Si", 0.0013, 0.3334, 0.0555], ["C", 0.1667, 0.5, 0.0695], ["C", 0.3333, 0.8333, 0.0695], ["C", 0.1667, 1.0, 0.0695], ["C", 0.3333, 0.3333, 0.0695], ["C", 0.5, 0.6667, 0.0695], ["C", 0.5, 0.1667, 0.0695], ["C", 0.6667, 0.5, 0.0695], ["C", 0.8333, 0.8333, 0.0695], ["C", 0.6667, 1.0, 0.0695], ["C", 0.8333, 0.3333, 0.0695], ["C", 0.0, 0.6667, 0.0695], ["C", 0.0, 0.1667, 0.0695], ["Si", 0.1667, 0.5, 0.1114], ["Si", 0.3333, 0.8333, 0.1114], ["Si", 0.1667, 1.0, 0.1114], ["Si", 0.3333, 0.3333, 0.1114], ["Si", 0.5, 0.6667, 0.1114], ["Si", 0.5, 0.1667, 0.1114], ["Si", 0.6667, 0.5, 0.1114], ["Si", 0.8333, 0.8333, 0.1114], ["Si", 0.6667, 1.0, 0.1114], ["Si", 0.8333, 0.3333, 0.1114], ["Si", 0.0, 0.6667, 0.1114], ["Si", 0.0, 0.1667, 0.1114], ["C", 0.1667, 0.6667, 0.1254], ["C", 0.3333, 0.0, 0.1254], ["C", 0.1667, 0.1667, 0.1254], ["C", 0.3333, 0.5, 0.1254], ["C", 0.5, 0.8333, 0.1254], ["C", 0.5, 0.3333, 0.1254], ["C", 0.6667, 0.6667, 0.1254], ["C", 0.8333, 0.0, 0.1254], ["C", 0.6667, 0.1667, 0.1254], ["C", 0.8333, 0.5, 0.1254], ["C", 0.0, 0.8333, 0.1254], ["C", 0.0, 0.3333, 0.1254], ["Si", 0.1667, 0.6667, 0.1671], ["Si", 0.3333, 0.0, 0.1671], ["Si", 0.1667, 0.1667, 0.1671], ["Si", 0.3333, 0.5, 0.1671], ["Si", 0.5, 0.8333, 0.1671], ["Si", 0.5, 0.3333, 0.1671], ["Si", 0.6667, 0.6667, 0.1671], ["Si", 0.8333, 0.0, 0.1671], ["Si", 0.6667, 0.1667, 0.1671], ["Si", 0.8333, 0.5, 0.1671], ["Si", 0.0, 0.8333, 0.1671], ["Si", 0.0, 0.3333, 0.1671], ["C", 1.0, 0.5, 0.1809], ["C", 0.1667, 0.8333, 0.1809], ["C", 0.0, 0.0, 0.1809], ["C", 0.1667, 0.3333, 0.1809], ["C", 0.3333, 0.6667, 0.1809], ["C", 0.3333, 0.1667, 0.1809], ["C", 0.5, 0.5, 0.1809], ["C", 0.6667, 0.8333, 0.1809], ["C", 0.5, 1.0, 0.1809], ["C", 0.6667, 0.3333, 0.1809], ["C", 0.8333, 0.6667, 0.1809], ["C", 0.8333, 0.1667, 0.1809], ["Si", 1.0, 0.5, 0.2228], ["Si", 0.1667, 0.8333, 0.2228], ["Si", 0.0, 0.0, 0.2228], ["Si", 0.1667, 0.3333, 0.2228], ["Si", 0.3333, 0.6667, 0.2228], ["Si", 0.3333, 0.1667, 0.2228], ["Si", 0.5, 0.5, 0.2228], ["Si", 0.6667, 0.8333, 0.2228], ["Si", 0.5, 1.0, 0.2228], ["Si", 0.6667, 0.3333, 0.2228], ["Si", 0.8333, 0.6667, 0.2228], ["Si", 0.8333, 0.1667, 0.2228], ["C", 0.1667, 0.6667, 0.2368], ["C", 0.3333, 0.0, 0.2368], ["C", 0.1667, 0.1667, 0.2368], ["C", 0.3333, 0.5, 0.2368], ["C", 0.5, 0.8333, 0.2368], ["C", 0.5, 0.3333, 0.2368], ["C", 0.6667, 0.6667, 0.2368], ["C", 0.8333, 0.0, 0.2368], ["C", 0.6667, 0.1667, 0.2368], ["C", 0.8333, 0.5, 0.2368], ["C", 0.0, 0.8333, 0.2368], ["C", 0.0, 0.3333, 0.2368], ["H", 0.1667, 0.6667, 0.2605], ["H", 0.3333, 0.0, 0.2605], ["H", 0.1667, 0.1667, 0.2605], ["H", 0.3333, 0.5, 0.2605], ["H", 0.5, 0.8333, 0.2605], ["H", 0.5, 0.3333, 0.2605], ["H", 0.6667, 0.6667, 0.2605], ["H", 0.8333, 0.0, 0.2605], ["H", 0.6667, 0.1667, 0.2605], ["H", 0.8333, 0.5, 0.2605], ["H", 0.0, 0.8333, 0.2605], ["H", 0.0, 0.3333, 0.2605], ["Ga", 0.8333, 0.8234, 0.6686], ["O", 0.9553, 0.6719, 0.7544], ["Ga", 0.9639, 0.3445, 0.8752], ["O", 0.2382, 0.9548, 0.7973], ["Ga", 0.4751, 0.6452, 0.666], ["O", 0.7996, 0.9887, 0.7995], ["O", 0.462, 0.8872, 0.7879], ["O", 0.7984, 0.0141, 0.9116], ["O", 0.2697, 0.8476, 0.8702], ["O", 0.6135, 0.4495, 0.8536], ["O", 0.6527, 0.732, 0.8817], ["O", 0.9748, 0.9966, 0.6441], ["Al", 0.7875, 0.8144, 0.7902], ["O", 0.9269, 0.8219, 0.9147], ["O", 0.9621, 0.1546, 0.7472], ["Ga", 0.7429, 0.9257, 0.8737], ["Ga", 0.6488, 0.9605, 0.7746], ["Al", 0.3152, 0.7353, 0.7694], ["O", 0.3771, 0.6501, 0.7461], ["Ga", 0.66, 0.998, 0.9398], ["O", 0.51, 0.0085, 0.6425], ["O", 0.8567, 0.4812, 0.8078], ["O", 0.4302, 0.1613, 0.8957], ["O", 0.9681, 0.86, 0.7962], ["O", 0.7968, 0.9645, 0.6898], ["Al", 0.3396, 0.0371, 0.8651], ["O", 0.8309, 0.1555, 0.6423], ["Ga", 0.5294, 0.3657, 0.8887], ["O", 0.2803, 0.3174, 0.7485], ["O", 0.6931, 0.3528, 0.9652], ["O", 0.2748, 0.8374, 0.7424], ["O", 0.6616, 0.0122, 0.736], ["Ga", 0.6705, 0.5039, 0.9502], ["Ga", 0.4418, 0.0543, 0.7957], ["O", 0.1692, 0.8417, 0.9647], ["O", 0.8007, 0.3204, 0.7486], ["Ga", 0.0839, 0.6854, 0.8744], ["O", 0.1507, 0.0076, 0.7415], ["O", 0.8322, 0.171, 0.9645], ["O", 0.9599, 0.7834, 0.6909], ["Ga", 0.33, 0.0314, 0.7311], ["O", 0.4784, 0.488, 0.643], ["O", 0.0737, 0.6696, 0.9151], ["O", 0.343, 0.1788, 0.6435], ["Ga", 0.7859, 0.5678, 0.831], ["O", 0.1249, 0.3195, 0.8708], ["O", 0.9424, 0.2856, 0.6918], ["Ga", 0.4517, 0.3274, 0.7626], ["O", 0.985, 0.3875, 0.9151], ["O", 0.3735, 0.3845, 0.9028], ["O", 0.5551, 0.4879, 0.7384], ["Ga", 0.7852, 0.6841, 0.8903], ["O", 0.1767, 0.3303, 0.9617], ["Al", 0.6432, 0.1034, 0.8404], ["O", 0.6927, 0.5003, 0.9105], ["O", 0.8409, 0.6608, 0.9651], ["Ga", 0.4934, 0.159, 0.6681], ["O", 0.3414, 0.6652, 0.643], ["Ga", 0.8224, 0.3438, 0.6698], ["Ga", 0.9749, 0.1667, 0.7887], ["Ga", 0.266, 0.2642, 0.9366], ["O", 0.9102, 0.6766, 0.8617], ["O", 0.6933, 0.6579, 0.8132], ["O", 0.9739, 0.5011, 0.6442], ["O", 0.3863, 0.533, 0.8449], ["Ga", 0.9581, 0.6405, 0.7164], ["O", 0.508, 0.4955, 0.9634], ["Ga", 0.3795, 0.499, 0.7303], ["O", 0.4844, 0.9253, 0.9156], ["O", 0.5818, 0.9278, 0.8579], ["O", 0.6654, 0.32, 0.643], ["O", 0.355, 0.4826, 0.6905], ["Ga", 0.5057, 0.4975, 0.8248], ["O", 0.6651, 0.1622, 0.687], ["Ga", 0.1517, 0.5613, 0.9335], ["Ga", 0.6285, 0.4857, 0.7007], ["Ga", 0.0876, 0.1315, 0.8726], ["O", 0.3516, 0.1771, 0.9596], ["O", 0.4949, 0.8121, 0.6919], ["O", 0.7962, 0.2244, 0.8584], ["Ga", 0.003, 0.1767, 0.6669], ["O", 0.9188, 0.9963, 0.8571], ["O", 0.1686, 0.3157, 0.6433], ["Al", 0.3247, 0.3199, 0.6682], ["O", 0.8029, 0.4838, 0.6958], ["Al", 0.8003, 0.3195, 0.7859], ["O", 0.4565, 0.155, 0.7592], ["O", 0.6563, 0.8289, 0.6426], ["Al", 0.0412, 0.5073, 0.8132], ["O", 0.3632, 0.9978, 0.6936], ["O", 0.6517, 0.6753, 0.6911], ["O", 0.1303, 0.1821, 0.8063], ["Ga", 0.3136, 0.8014, 0.6999], ["O", 0.1698, 0.8357, 0.6414], ["O", 0.6856, 0.1968, 0.9222], ["Ga", 0.4886, 0.0997, 0.9298], ["O", 0.6627, 0.1484, 0.8005], ["O", 0.1546, 0.1881, 0.6908], ["Al", 0.8407, 0.319, 0.9431], ["Ga", 0.6565, 0.8402, 0.719], ["O", 0.9643, 0.3279, 0.7993], ["O", 0.8411, 0.6801, 0.6418], ["Ga", 0.8174, 0.195, 0.7243], ["Ga", 0.0941, 0.844, 0.7675], ["O", 0.4847, 0.3546, 0.8011], ["Ga", 0.4173, 0.8063, 0.884], ["O", 0.4739, 0.3068, 0.6892], ["O", 0.9995, 0.9829, 0.9654], ["O", 0.5153, 0.0228, 0.9652], ["Ga", 0.0137, 0.7619, 0.9417], ["O", 0.1753, 0.6443, 0.7939], ["O", 0.6728, 0.8572, 0.9625], ["O", 0.1218, 0.6631, 0.6942], ["O", 0.1177, 0.1233, 0.9131], ["O", 0.2921, 0.6132, 0.8967], ["Ga", 0.1224, 0.1604, 0.7305], ["Ga", 0.1217, 0.0169, 0.8158], ["Ga", 0.9381, 0.9925, 0.9295], ["O", 0.2969, 0.644, 0.9614], ["O", 0.0536, 0.5238, 0.853], ["O", 0.4714, 0.0937, 0.8378], ["O", 0.985, 0.4849, 0.964], ["Ga", 0.0201, 0.6935, 0.6611], ["Al", 0.3015, 0.4707, 0.8781], ["O", 0.6874, 0.8011, 0.758], ["Ga", 0.6572, 0.9978, 0.666], ["O", 0.199, 0.0639, 0.8542]]}, "definitions": "The barrier for holes is the channel's valence edge less the insulator's, and that for electrons is the insulator's conduction edge less the channel's. By our own rule, the glass's valence edge passes over one filled level for every 20 anions, which in oxides usually puts it 0.2 to 0.7 eV under the highest, and with nitrogen can put it further. Its conduction edge passes over up to as many empty levels that are spread over fewer than ten atoms.", "run_times": ["r²SCAN and HSE06 on the channel's crystal (8 atoms): 8 s on 16 vCPUs (Intel Xeon).", "melt, quench and vibrations of the glass with PET-MAD, 6 runs (125 atoms): 2,249 to 2,821 s each on 4 vCPUs (AMD EPYC).", "r²SCAN relaxation of the glass in the DFT code, 6 runs (125 atoms): 115 to 425 s each on 16 vCPUs (AMD EPYC, Intel Xeon).", "levels of the glass in the DFT code, once with HSE06 and twice with dielectric-dependent PBE0, 6 runs (125 atoms): 427 to 849 s each on 16 vCPUs (AMD EPYC, Intel Xeon).", "melt and quench of the insulator on the channel with PET-MAD, 10 runs (295 atoms): 1,095 to 3,168 s each on 16 vCPUs (AMD EPYC, Intel Xeon).", "r²SCAN relaxation of the stack in the DFT code, 10 runs (391 atoms): 249 to 512 s each on 16 vCPUs (Intel Xeon)."]}